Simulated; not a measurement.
{"formula": "GaP", "space_group": "F-43m", "property": "a U for most anions' p and metals' d shells, and the gap", "method": {"name": "ACBN0, starting from the crystal as relaxed in r²SCAN", "program": "Octopus 16.4; Quantum ESPRESSO 7.5", "run_in": "PBEsol+U by ACBN0", "as_run": ["Octopus calculated a U, less its J, for each shell below, from its own orbitals and occupations by ACBN0, self-consistently in PBEsol, without spin or spin–orbit coupling and with no atom moved."], "by_quantity": ["band gap: PBEsol with ACBN0's U's"], "in_general": "ACBN0 gives most anions' p shells and most metals' filled or filling d shells a U, from their Hartree–Fock energy, self-consistently in PBEsol without spin–orbit coupling. Its orbitals aren't orthogonalised, which can change gaps by 1 eV. A magnet starts from its ground state's order, and its orbitals' states aren't searched. On 67 crystals, four magnetic, our tests missed measured gaps by 0.5 eV on average, and by up to 2.4. Octopus calculates the U's and the bands, and Quantum ESPRESSO checks the gap with the same U's. Our own scripts read the gaps from them."}, "notes": ["Octopus calculated a U, less its J, for each shell below, from its own orbitals and occupations by ACBN0, self-consistently in PBEsol, without spin or spin–orbit coupling and with no atom moved.", "Hubbard U: Ga 3d 19.93 and P 3p 3.59 eV. No other shell gets one. A state counts towards a U by its share on that shell, so the U is smaller, often by half, where the shell's band mixes with another.", "The band edges were sought on the k-mesh, and at the ground state's own edges and nearest valleys."], "structure": {"cell": {"a": 5.451}, "sites": [["Ga", "4a", 0, 0, 0], ["P", "4c", 0.25, 0.25, 0.25]], "relaxed_in": "r²SCAN", "starting_structure": "a measured one from the Crystallography Open Database"}, "values": {"band_gap_by_ACBN0_in_eV": 2.04, "mean_U_of_the_most_electronegative_anion's_p_shell_by_ACBN0_in_eV": 3.6}, "notes_on_the_results": {"notes": ["Band gap: those U's give 2.04 eV (Quantum ESPRESSO, which checks it, gives 2.07 eV). It is indirect, and the least direct one is 2.53 eV. In plain PBEsol, on the same structure, the gap is 1.44 eV."]}, "run_times": {"this_calculation": ["Octopus, PBEsol ACBN0 self-consistent DFT+U ground state with a second run without U (2 atoms, 4×4×4 k-mesh, 24×24×24 real-space grid): 55 s on 16 vCPUs (AMD EPYC)."]}}